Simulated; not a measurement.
{"material": "amorphous SiO₂/largely crystalline HfO₂ with an oxide layer of 75% Lu and 25% Be", "family": "dipole layers between amorphous silica and largely crystalline hafnia", "design": {"dopant": "Lu", "codopant": "Be", "share": 25}, "added_cations_1e14_per_cm2": {"Be": 1.81, "Lu": 5.44}, "method": "Learned potentials made this structure. NEP89 quenched the two films, and PET-MAD relaxed them, and then, with every mass set to 25 u, melted the middle of the stack at 5000 K, held it at 3200 K for 4.5 ps, cooled it to 1400 K in 9 ps and then to 100 K, and relaxed it. r²SCAN at 500 eV (PAW, Γ point, dipole correction) then relaxed it for up to 12 steps, towards 0.12 eV/Å. Atoms tagged 0 stayed where the potentials put them, and those tagged 2 moved as one body. The undoped stacks' and crystalline oxides' values were calculated beforehand in the DFT code, with the same PAW files. A threshold shift is the vacuum step of a blank, which is the same stack with a layer of HfO₂, less this stack's.", "check_against_measurements": "This method missed its check: for six elements, differences between mean shifts were 0.32 V off, where 0.25 was allowed and predicting no change gives 0.44. That supports a large change's direction, and not its size. The other quantities are unchecked. No measured shift was compared for Be. No measured shift was compared for Lu.", "limits": "There is no silicon channel, gate metal or fixed charge, and the layer was put at the interface by hand. The potentials have no explicit long-range electrostatics. PET-MAD's energies favour large dipoles more than r²SCAN's do, so it probably exaggerates differences between layers. The slab's free faces can set its gap. The melt's height is fixed by an assumed volume for each oxide, which the added thickness mostly repeats.", "note": "This is one small glass. Its step scatters from glass to glass by 0.6 to 1.2 V, depending on the layer, so only the mean of many is a prediction. A state's shares are as the DFT code divides it among the atoms, and another division would give other shares.", "zero_of_the_shifts": "The blank only adds HfO₂ to HfO₂, which should shift nothing, yet its vacuum step lies 0.26 ± 0.05 V from that of the stack with no layer, for an unknown cause. So the zero of these shifts is unsure by about that much, and those from the blank were mostly more negative than the measured ones. This layer's mean shift is negative from the blank and positive from the stack with no layer, so the calculation doesn't show which way it moves a threshold.", "threshold_shift_of_all_cells_V": {"mean": -0.246, "standard_error": 0.077, "cells": 128, "mean_from_the_stack_with_no_layer": 0.019}, "r2SCAN": {"vacuum_step_hafnia_less_silica_eV": -1.6, "slab_gap_eV": 3.4, "highest_filled_state_shares": {"Si": 0.0, "O": 0.85, "Hf": 0.03, "Lu": 0.12, "Be": 0.0}, "lowest_empty_state_shares": {"Si": 0.0, "O": 0.49, "Hf": 0.5, "Lu": 0.0, "Be": 0.0}, "threshold_shift_V": 0.44, "largest_force_left_eV_per_angstrom": 0.043, "dopants": {"Be": {"effective_coordination_number": 3.3, "oxygen_bond_angstrom": 1.605, "share_of_its_oxygens_on_Si": 0.29, "share_of_its_oxygens_on_Hf": 0.71}, "Lu": {"effective_coordination_number": 5.66, "oxygen_bond_angstrom": 2.219, "share_of_its_oxygens_on_Si": 0.48, "share_of_its_oxygens_on_Hf": 0.52}}, "Si_O_Si_bridges": 42, "oxygens_on_one_Si": 13, "O_O_bonds": 0}, "structure_from_the_learned_potentials": {"cell_angstrom": [10.5, 10.5, 29.0], "elements": "Si Si O O Si O Si O Si Si O O O O O O Si O O Si O O Si O O O O O Si O O O O Si O O Si Si O O Si O Si Si O O Si Si O O O O O O Si O O O O O O O Si O O Si O Si Si O O Si O O O O O O Hf O Hf O O O Hf O O O O O O O Hf O O Hf O O O Hf O Hf Hf Hf Hf O Hf O Hf Hf O Hf O O O O O Hf O O Hf Hf O O Hf Hf O O O O O O O O O Hf Hf O O O Hf O Hf Hf Lu Lu O Be O O Be Lu Lu O O O O O O O Lu O Lu", "tags": "0101000011100001110111100100111111100110000111000101011000111001111011102221111221112111112212221111212212212112212121122121211112111222112111121111111111111111111", "positions_angstrom": [[4.026, 0.804, 6.13], [9.106, 1.923, 14.848], [7.85, 9.579, 5.284], [8.121, 6.108, 9.788], [6.425, 9.243, 6.042], [7.815, 1.216, 8.498], [9.622, 6.257, 5.959], [5.628, 2.714, 8.777], [4.898, 8.413, 10.532], [2.973, 2.451, 10.555], [1.679, 6.218, 9.007], [0.784, 2.546, 5.439], [5.471, 4.987, 5.49], [0.204, 5.222, 5.259], [9.85, 6.064, 7.578], [6.065, 7.665, 9.714], [7.037, 2.263, 9.467], [1.557, 10.181, 9.62], [6.724, 6.075, 7.551], [6.657, 6.304, 9.146], [10.32, 4.626, 9.79], [3.631, 3.908, 10.239], [8.8, 4.751, 10.325], [9.876, 7.841, 5.612], [8.093, 5.905, 5.45], [5.232, 9.979, 10.343], [2.8, 4.302, 5.378], [1.184, 4.244, 7.452], [9.465, 4.532, 13.363], [6.667, 1.73, 10.929], [3.486, 7.992, 9.836], [2.346, 2.042, 9.146], [2.664, 6.089, 14.259], [4.745, 4.054, 9.057], [5.678, 5.167, 9.723], [3.598, 0.368, 7.663], [8.024, 10.09, 8.407], [2.2, 7.082, 10.266], [0.551, 4.675, 13.501], [4.524, 2.376, 5.974], [1.084, 0.961, 5.742], [5.212, 10.276, 5.658], [9.383, 9.387, 5.854], [8.481, 9.31, 11.471], [9.048, 2.831, 16.202], [4.133, 1.511, 11.175], [1.238, 4.073, 5.84], [2.177, 0.593, 8.452], [4.113, 4.438, 7.631], [7.798, 0.928, 14.861], [6.049, 7.687, 5.643], [4.884, 8.14, 12.152], [2.629, 0.649, 5.261], [8.248, 9.359, 9.84], [6.517, 1.072, 15.85], [6.734, 9.429, 7.644], [9.28, 9.691, 7.459], [1.032, 0.646, 7.33], [8.027, 3.501, 9.699], [1.98, 2.612, 11.805], [0.95, 8.004, 10.749], [10.432, 10.447, 5.161], [4.257, 4.004, 6.073], [7.191, 10.125, 12.081], [8.816, 4.853, 11.929], [1.001, 9.598, 11.047], [8.974, 3.034, 13.687], [0.467, 5.274, 8.472], [5.654, 0.582, 11.475], [9.99, 9.982, 11.563], [2.099, 9.954, 12.174], [6.55, 6.152, 5.957], [5.505, 9.738, 23.028], [7.97, 8.318, 21.685], [2.955, 9.861, 23.141], [3.391, 3.097, 14.124], [7.078, 1.204, 17.401], [0.114, 1.017, 21.065], [4.068, 3.459, 15.965], [10.478, 9.889, 23.184], [9.806, 1.315, 22.831], [0.597, 5.383, 16.934], [0.271, 8.174, 21.17], [6.879, 5.134, 17.272], [9.574, 4.652, 22.698], [6.874, 7.19, 14.472], [4.86, 3.066, 18.268], [4.364, 5.79, 18.733], [4.624, 5.303, 15.915], [0.279, 4.792, 20.991], [3.066, 6.519, 23.068], [7.995, 4.467, 21.514], [5.713, 1.356, 19.0], [0.57, 2.978, 22.977], [8.439, 6.344, 23.159], [6.726, 9.923, 21.458], [1.751, 10.401, 16.861], [2.827, 10.008, 14.705], [5.476, 4.861, 21.046], [0.824, 9.744, 15.173], [5.534, 1.262, 21.222], [3.977, 7.589, 19.157], [4.21, 8.201, 22.579], [1.9, 2.974, 21.452], [5.806, 6.838, 16.165], [2.722, 8.228, 21.165], [1.611, 9.924, 21.534], [1.71, 3.086, 19.394], [4.262, 1.015, 22.832], [0.649, 8.295, 18.406], [2.657, 6.325, 11.608], [9.632, 7.994, 22.736], [0.379, 6.404, 23.04], [5.21, 8.296, 20.803], [2.8, 4.766, 21.224], [2.415, 2.708, 16.804], [5.787, 1.705, 23.839], [5.963, 4.63, 18.98], [9.595, 6.963, 18.671], [8.657, 2.924, 23.54], [6.936, 6.293, 21.641], [2.074, 1.386, 18.152], [8.045, 0.834, 22.11], [9.499, 9.504, 18.99], [4.329, 4.902, 22.733], [8.719, 2.429, 18.105], [1.7, 6.598, 19.372], [4.024, 0.482, 18.135], [1.405, 10.051, 19.474], [3.486, 2.979, 22.902], [10.357, 1.411, 18.439], [7.03, 6.591, 19.645], [5.224, 8.224, 17.706], [5.558, 6.731, 23.015], [2.74, 1.11, 21.31], [1.693, 6.428, 21.47], [7.89, 8.234, 18.773], [4.459, 8.074, 15.121], [6.018, 4.257, 23.519], [2.71, 8.258, 17.75], [3.819, 9.509, 16.52], [7.701, 7.64, 16.945], [0.76, 4.814, 18.841], [6.847, 2.772, 22.6], [0.803, 6.347, 15.011], [8.874, 5.772, 16.972], [7.148, 2.781, 19.449], [8.146, 6.994, 13.627], [0.202, 8.238, 16.445], [0.903, 8.19, 13.95], [10.375, 0.238, 19.504], [2.982, 7.952, 13.306], [3.111, 1.146, 13.156], [5.685, 10.202, 15.721], [8.394, 7.987, 12.45], [9.361, 4.238, 18.56], [6.8, 10.038, 19.462], [5.11, 0.394, 13.022], [5.629, 2.346, 15.555], [9.025, 5.798, 14.377], [6.139, 9.077, 13.709], [10.364, 0.927, 14.698], [2.51, 4.554, 12.786]]}, "structure_after_r2SCAN": {"cell_angstrom": [10.5, 10.5, 29.0], "elements": "Si Si O O Si O Si O Si Si O O O O O O Si O O Si O O Si O O O O O Si O O O O Si O O Si Si O O Si O Si Si O O Si Si O O O O O O Si O O O O O O O Si O O Si O Si Si O O Si O O O O O O Hf O Hf O O O Hf O O O O O O O Hf O O Hf O O O Hf O Hf Hf Hf Hf O Hf O Hf Hf O Hf O O O O O Hf O O Hf Hf O O Hf Hf O O O O O O O O O Hf Hf O O O Hf O Hf Hf Lu Lu O Be O O Be Lu Lu O O O O O O O Lu O Lu", "tags": "0101000011100001110111100100111111100110000111000101011000111001111011102221111221112111112212221111212212212112212121122121211112111222112111121111111111111111111", "positions_angstrom": [[4.026, 0.804, 6.13], [9.131, 1.82, 14.741], [7.85, 9.579, 5.284], [8.104, 6.135, 9.794], [6.425, 9.243, 6.042], [7.815, 1.216, 8.498], [9.622, 6.257, 5.959], [5.628, 2.714, 8.777], [4.9, 8.45, 10.472], [2.994, 2.414, 10.536], [1.696, 6.218, 8.971], [0.784, 2.546, 5.439], [5.471, 4.987, 5.49], [0.204, 5.222, 5.259], [9.85, 6.064, 7.578], [6.035, 7.68, 9.642], [7.042, 2.274, 9.458], [1.539, 10.213, 9.63], [6.724, 6.075, 7.551], [6.644, 6.31, 9.134], [10.32, 4.651, 9.803], [3.636, 3.893, 10.262], [8.783, 4.768, 10.293], [9.876, 7.841, 5.612], [8.093, 5.905, 5.45], [5.28, 10.006, 10.298], [2.8, 4.302, 5.378], [1.184, 4.244, 7.452], [9.483, 4.465, 13.287], [6.686, 1.77, 10.936], [3.461, 8.064, 9.807], [2.377, 2.052, 9.114], [2.715, 6.002, 14.168], [4.744, 4.052, 9.058], [5.667, 5.174, 9.725], [3.598, 0.368, 7.663], [8.024, 10.09, 8.407], [2.196, 7.11, 10.216], [0.571, 4.632, 13.354], [4.524, 2.376, 5.974], [1.084, 0.961, 5.742], [5.212, 10.276, 5.658], [9.383, 9.387, 5.854], [8.492, 9.314, 11.455], [9.086, 2.689, 16.115], [4.161, 1.494, 11.163], [1.238, 4.073, 5.84], [2.177, 0.593, 8.452], [4.113, 4.438, 7.631], [7.817, 0.827, 14.758], [6.049, 7.687, 5.643], [4.928, 8.14, 12.083], [2.629, 0.649, 5.261], [8.261, 9.346, 9.832], [6.547, 0.993, 15.764], [6.734, 9.429, 7.644], [9.28, 9.691, 7.459], [1.032, 0.646, 7.33], [8.029, 3.524, 9.635], [1.978, 2.534, 11.771], [0.914, 7.996, 10.678], [10.432, 10.447, 5.161], [4.257, 4.004, 6.073], [7.215, 10.157, 12.039], [8.756, 4.837, 11.903], [0.996, 9.577, 11.032], [9.017, 2.955, 13.598], [0.467, 5.274, 8.472], [5.694, 0.586, 11.46], [9.997, 9.972, 11.575], [2.118, 9.881, 12.147], [6.55, 6.152, 5.957], [5.53, 9.614, 22.934], [7.996, 8.195, 21.591], [2.98, 9.738, 23.047], [3.45, 3.061, 14.037], [7.112, 1.095, 17.314], [0.139, 0.907, 20.973], [4.111, 3.37, 15.878], [10.503, 9.766, 23.09], [9.832, 1.191, 22.737], [0.638, 5.264, 16.838], [0.291, 8.042, 21.083], [6.908, 5.02, 17.178], [9.599, 4.529, 22.604], [6.851, 7.045, 14.39], [4.9, 2.948, 18.176], [4.412, 5.683, 18.699], [4.594, 5.229, 15.918], [0.3, 4.676, 20.899], [3.092, 6.396, 22.974], [8.02, 4.343, 21.42], [5.745, 1.234, 18.906], [0.595, 2.854, 22.883], [8.465, 6.221, 23.065], [6.752, 9.8, 21.364], [1.712, 10.262, 16.824], [2.833, 9.951, 14.668], [5.516, 4.712, 20.96], [0.827, 9.644, 15.099], [5.56, 1.139, 21.128], [3.984, 7.473, 19.069], [4.235, 8.078, 22.485], [1.925, 2.85, 21.358], [5.802, 6.748, 16.091], [2.748, 8.105, 21.071], [1.636, 9.801, 21.44], [1.735, 2.988, 19.293], [4.287, 0.891, 22.738], [0.678, 8.193, 18.286], [2.676, 6.349, 11.547], [9.657, 7.87, 22.642], [0.405, 6.281, 22.946], [5.243, 8.159, 20.719], [2.825, 4.643, 21.13], [2.476, 2.534, 16.678], [5.812, 1.582, 23.745], [6.004, 4.503, 18.883], [9.635, 6.847, 18.571], [8.682, 2.801, 23.446], [6.961, 6.17, 21.547], [2.09, 1.279, 18.064], [8.071, 0.711, 22.016], [9.53, 9.398, 18.894], [4.354, 4.778, 22.639], [8.748, 2.321, 18.022], [1.724, 6.49, 19.278], [4.038, 0.372, 18.066], [1.43, 9.93, 19.396], [3.511, 2.855, 22.808], [10.377, 1.305, 18.366], [7.088, 6.459, 19.556], [5.226, 8.12, 17.63], [5.583, 6.607, 22.921], [2.765, 0.987, 21.216], [1.718, 6.305, 21.376], [7.93, 8.115, 18.692], [4.48, 8.003, 15.049], [6.043, 4.134, 23.425], [2.725, 8.135, 17.647], [3.835, 9.418, 16.451], [7.708, 7.536, 16.867], [0.763, 4.72, 18.743], [6.872, 2.648, 22.506], [0.854, 6.249, 14.917], [8.896, 5.676, 16.851], [7.177, 2.653, 19.376], [8.137, 6.9, 13.578], [0.184, 8.115, 16.342], [0.961, 8.102, 13.88], [10.416, 0.119, 19.406], [3.048, 7.894, 13.26], [3.121, 1.086, 13.123], [5.697, 10.135, 15.649], [8.341, 8.016, 12.482], [9.376, 4.131, 18.448], [6.82, 9.912, 19.372], [5.129, 0.339, 12.995], [5.708, 2.304, 15.478], [9.052, 5.715, 14.332], [6.225, 9.019, 13.639], [10.384, 0.821, 14.585], [2.572, 4.51, 12.663]]}, "run_times": ["melt and quench of 2 cells with the learned potential PET-MAD, 64 runs (163 atoms): 2,660 to 5,688 s each on 4 vCPUs (AMD EPYC, Intel Xeon).", "r²SCAN relaxation, 128 runs (163 atoms): 134 to 571 s each on 16 vCPUs (AMD EPYC, Intel Xeon).", "HSE06 single point, 4 runs (163 atoms): 427 to 854 s each on 16 vCPUs (AMD EPYC, Intel Xeon)."]}